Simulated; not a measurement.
{"formula": "BiGaO3", "space_group": "P4mm", "property": "phonon spectrum", "method": {"name": "harmonic phonons by finite displacements in r²SCAN", "program": "Our DFT code for the forces and phonopy 4.13 for the interpolation, with our own scripts for the force constants and sums", "known_error": "In our tests of r²SCAN, 11 of 136 crystals with a measured structure had an imaginary mode, and in 7 crystals whose lowest mode was at 20i to 73i cm⁻¹, VASP's lay within 9 cm⁻¹ of it."}, "notes": ["The force constants are from frozen waves at 10 distinct wavevectors, on a superlattice that is at least 14 Å across.", "The LO–TO splitting is from Born charges and ε∞ found by perturbation theory in our DFT code with r²SCAN.", "The optical frequencies at Γ are without the shift of the longitudinal modes.", "The zone's boundary is listed only where a wave doubles the cell.", "The dispersion's lines are in the reciprocal axes of the conventional cell, and run from Γ up to the wave that doubles the primitive cell. A point with * is interpolated, which is least sure for the lowest branches, and can make a real mode imaginary. At ζ = 0 the longitudinal modes have their shift for that direction. A mode with * that lies below the lowest calculated one may be the interpolation's own error.", "A negative frequency is an imaginary one.", "Wavevectors q are in the reciprocal axes of the conventional cell.", "The vibrations are calculated without spin–orbit coupling, which can shift them with such heavy atoms.", "The remaining notes are on the crystal's structure and ground state.", "With spin–orbit coupling a gap in r²SCAN is usually too narrow, so it needn't be nearer the real one than the gap without."], "caution": "Some of these results are doubtful; see the notes after them.", "values": {"has_imaginary_modes": true, "most_imaginary_frequency_cm-1": -57, "most_imaginary_at": "q = (1/4, 1/4, 0)", "highest_frequency_cm-1": 729, "optical_frequencies_at_gamma_cm-1": [-45, -45, 203, 203, 232, 339, 352, 352, 420, 612, 612, 656], "highest_longitudinal_frequency_at_gamma_cm-1": 704, "frequencies_at_zone_boundary_cm-1": {"Z": [-50, -50, 115, 134, 134, 164, 164, 202, 346, 351, 351, 547, 614, 614, 711], "M": [-19, -19, 105, 123, 149, 149, 220, 290, 290, 307, 384, 384, 568, 638, 724], "A": [9, 9, 112, 123, 195, 195, 198, 290, 290, 305, 361, 361, 555, 623, 729], "X": [43, 77, 132, 153, 199, 232, 236, 266, 382, 405, 421, 514, 584, 626, 642], "R": [43, 79, 109, 117, 171, 210, 235, 275, 380, 423, 451, 476, 574, 584, 685]}, "dispersion_cm-1": {"(ζ, 0, 0)": {"ζ = 0": [-45, 0, 0, 0, 146, 203, 232, 272, 339, 352, 420, 531, 612, 631, 656], "ζ = 1/8*": [-14, 28, 52, 57, 160, 205, 229, 273, 342, 361, 418, 528, 608, 631, 654], "ζ = 1/4*": [35, 55, 102, 109, 187, 212, 224, 273, 352, 384, 414, 520, 599, 629, 648], "ζ = 3/8*": [42, 73, 126, 143, 196, 224, 234, 267, 369, 409, 410, 515, 588, 627, 644], "ζ = 1/2": [43, 77, 132, 153, 199, 232, 236, 266, 382, 405, 421, 514, 584, 626, 642]}, "(ζ, ζ, 0)": {"ζ = 0": [-45, 0, 0, 0, 146, 203, 232, 272, 339, 352, 420, 531, 612, 631, 656], "ζ = 1/8*": [-34, 37, 40, 81, 158, 215, 228, 282, 339, 345, 416, 538, 585, 649, 652], "ζ = 1/4": [-57, 71, 72, 101, 182, 231, 244, 286, 303, 360, 402, 507, 549, 644, 686], "ζ = 1/3*": [-65, 65, 95, 100, 197, 219, 245, 280, 287, 366, 388, 430, 556, 642, 706], "ζ = 3/8*": [-60, 54, 100, 107, 197, 210, 221, 283, 289, 362, 384, 396, 560, 640, 714], "ζ = 1/2": [-19, -19, 105, 123, 149, 149, 220, 290, 290, 307, 384, 384, 568, 638, 724]}, "(0, 0, ζ)": {"ζ = 0": [-45, -45, 0, 0, 0, 203, 203, 237, 339, 352, 352, 550, 612, 612, 704], "ζ = 1/8*": [-46, -46, 41, 49, 49, 204, 204, 232, 341, 352, 352, 551, 612, 612, 704], "ζ = 1/4*": [-47, -47, 78, 88, 88, 199, 199, 221, 343, 350, 350, 550, 613, 613, 706], "ζ = 3/8*": [-49, -49, 104, 116, 116, 181, 181, 208, 345, 351, 351, 548, 614, 614, 709], "ζ = 1/2": [-50, -50, 115, 134, 134, 164, 164, 202, 346, 351, 351, 547, 614, 614, 711]}}, "density_of_states": {"bin_width_cm-1": 40, "percent_of_modes": [3, 6, 8, 5, 9, 11, 6, 3, 5, 8, 5, 2, 3, 5, 2, 6, 2, 5, 1], "percent_imaginary": 4.1}, "mean_frequency_cm-1": null, "zero_point_energy_meV_per_atom": null, "vibrational_entropy_J_per_K_mol_atoms": null, "isochoric_heat_capacity_J_per_K_mol_atoms": null}, "structure": {"cell": {"a": 3.675, "c": 4.746}, "sites": [["Bi", "1a", 0, 0, 0], ["Ga", "1b", 0.5, 0.5, 0.4394], ["O", "1b", 0.5, 0.5, 0.8218], ["O", "2c", 0.5, 0, 0.2947]], "relaxed_in": "r²SCAN", "starting_structure": "a calculated one from the Open Quantum Materials Database"}, "ground_state": {"method": "r²SCAN", "program": "our DFT code", "energy_above_hull_meV_per_atom": 35, "magnetic_order": "none"}, "notes_on_the_results": {"notes": ["There are imaginary modes at 6 of the 10 wavevectors that were calculated. The lowest calculated mode is 57i cm⁻¹ at q = (1/4, 1/4, 0). It has 64% of its kinetic energy on O and 32% on Bi, and moves the atoms mostly perpendicular to c. O moves furthest. So the crystal would distort at 0 K, unless zero-point motion prevents it. Heat can make such a structure stable, which harmonic phonons can't show.", "The sums over the modes don't count as values, since they need every mode to be real. With every imaginary mode, which is 4.1% of all, taken as a real one of the same size, the sums over the zone give a mean frequency of 312 cm⁻¹, a zero-point energy of 58.0 meV per atom, and at 298 K an entropy of 25.0 and a heat capacity of 20.0 J/(K·mol of atoms).", "The remaining notes are on the crystal's structure and ground state.", "Another structure of this formula, a measured one (COD 4002370) in space group Pcca, lies 19 meV per atom below the crystal.", "Without spin–orbit coupling, a wide gap in r²SCAN of an oxide of Bi is typically within about 10% of the measured edge of absorption."]}, "run_times": {"this_property": ["Our DFT code, r²SCAN single point, 9 runs (5 atoms, 512 k-points): 14 to 24 s each on 4 vCPUs (AMD EPYC), summing to 3.3 min.", "Our DFT code, r²SCAN single point, 48 runs: from 9 s (10 atoms, 256 k-points) to 29 s (20 atoms, 128 k-points) on 16 vCPUs, summing to 14 min.", "Our DFT code, r²SCAN DFPT permittivity and Born charges with their ground state (5 atoms, 150 k-points, further k-points of its own for the field's response): 24 s on 4 vCPUs (AMD EPYC).", "phonopy, phonon spectrum and thermal properties from given force constants (5 atoms): 2 s on 4 vCPUs (AMD EPYC).", "phonopy, phonon density of states from given force constants (5 atoms): 1 s on 4 vCPUs (AMD EPYC).", "phonopy, phonon dispersion from given force constants (5 atoms): 1 s on 4 vCPUs (AMD EPYC).", "Together these used 3.9 vCPU-hours."]}}